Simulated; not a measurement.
{"formula": "Ba3Fe2PtO9", "space_group": "C2/m", "property": "surface energy and work function", "of": {"face": "(2 0 -1)", "termination": "half a plane of BaO, with FeO2 at 0.66 Å, BaO at 1.30 Å and PtO2 at 1.94 Å beneath it as cut"}, "method": {"name": "r²SCAN on a slab", "program": "dft", "known_error": "In our r²SCAN tests on four faces of Fe and Ni, work functions were 0.25 to 1.0 eV too low, and Fe's mean surface energy matched measurement; other magnets' are untested."}, "notes": ["The slab was started in the crystal's magnetic order, and no other was tried at the face.", "The surface stress is rough: in our test on one face of a metal, it went from 0.8 to 1.9 N/m with the mesh and the thickness.", "The moments are sizes, for each element's outermost atoms, however deep those lie. Each is within a sphere whose radius is about 0.4 of its atom's shortest bond, so a change in that bond at the face changes the value by that alone.", "The cut leaves half of one plane on each side, and a face that ends in a whole plane can have very different values.", "The cut breaks 25.1 Ba–O (2.76 to 2.82 Å) and 10.5 Fe–O (1.97 Å) bonds per nm², for the two new faces together.", "The slab's atoms weren't shaken in DFT, so any distortion that orders the orbitals at the face may have been missed. In our tests with a U on six faces whose ions have a choice of orbitals, shaking lowered two surface energies, by 12 and 23%.", "The slab is bare and stoichiometric. A learned potential (PET-OMat) chose its cut and starting positions, from which r²SCAN relaxed it. A reconstruction may have been missed, and no other thickness was tried.", "The values leave out spin–orbit coupling.", "The remaining notes are on the crystal's structure and ground state.", "Without a U, r²SCAN can turn an insulating oxide or halide with moments into a metal.", "r²SCAN can give a metal moments that are too large, or that the real one lacks, and can choose the wrong order."], "caution": "Some of these results are doubtful; see the notes after them.", "structure": {"cell": {"a": 16.879, "b": 5.619, "c": 9.789, "beta": 124.99}, "sites": [["Ba", "2a", 0, 0, 0], ["Ba", "2d", 0, 0.5, 0.5], ["Ba", "4i", 0.1666, 0, 0.5004], ["Ba", "4i", 0.3321, 0, 0.0006], ["Fe", "4i", 0.0782, 0, 0.7452], ["Fe", "4i", 0.416, 0, 0.7546], ["Pt", "4i", 0.2522, 0, 0.2528], ["O", "2b", 0, 0.5, 0], ["O", "2c", 0, 0, 0.5], ["O", "4i", 0.1686, 0, 0.0014], ["O", "4i", 0.3373, 0, 0.5062], ["O", "8j", 0.0041, 0.2367, 0.7493], ["O", "8j", 0.164, 0.2418, 0.7481], ["O", "8j", 0.1663, 0.2491, 0.2507]], "relaxed_in": "r²SCAN", "starting_structure": "a calculated one from the Alexandria database", "slab": {"atoms": 120, "thickness_A": 15.9, "surface_cell": {"a": 5.62, "b": 17.01, "gamma": 90.0}}}, "values": {"surface_energy_J_per_m2": 0.98, "work_function_eV": 4.34, "tensile_surface_stress_averaged_over_directions_N_per_m": -1.1, "outer_atoms_move_out_from_slab_middle_A": {"Ba": -0.01, "O": 0.38}, "moment_within_spheres_of_topmost_atoms_μB": {"Fe": {"least": 2.61, "greatest": 3.13}}, "their_moment_within_spheres_in_the_crystal_μB": {"Fe": 2.93}}, "ground_state": {"method": "r²SCAN", "program": "dft", "energy_above_hull_meV_per_atom": 74, "magnetic_order": "antiferromagnetic", "kind_of_order_is_decided_in_this_method": false}, "notes_on_the_results": {"notes": ["In r²SCAN+U (U = 2.5 eV on Fe) the crystal is a metal. Here it's relaxed and cut without the U, which our slabs keep only for closed shells, or for magnets with a clear gap. The slab's d or f electrons may still have settled in other orbitals than the crystal's, which isn't checked directly.", "The remaining notes are on the crystal's structure and ground state.", "The crystal's relaxation began in space group P-3m1 with 15 atoms in the primitive cell, and didn't keep that symmetry.", "Another structure of this formula, one built by analogy with a form of Ba₃Fe₂TiO₉, in space group P6_3mc, lies 71 meV per atom below the crystal.", "The magnetic order is undecided, since the lowest states are too close to rank with confidence.", "Against the structure on which the magnetic orders were first compared, the lowest one's relaxation shifts atoms by up to 0.10 Å."]}, "run_times": {"this_property": ["The learned potential PET-OMat, first guess at the structure, which DFT may not use (60 atoms): 7 s on 4 vCPUs (Intel Xeon).", "The learned potential PET-OMat, screening and relaxations of candidate slabs, 5 runs: from 17 s (at most 96 atoms) to 8.9 min (at most 156 atoms, 4 faces) on 16 vCPUs (AMD EPYC), summing to 21 min.", "r²SCAN relaxation in a fixed cell (120 atoms, 21 k-points, spin-polarised, cell with vacuum, 19 steps): 44 min on 32 vCPUs (Intel Xeon).", "r²SCAN relaxation in a fixed cell, 4 runs (spin-polarised, cell with vacuum): from 6.3 min (60 atoms, 49 k-points, 11 steps) to 26 min (120 atoms, 14 k-points, 10 steps) on 16 vCPUs, summing to 61 min.", "r²SCAN single point (120 atoms, 40 k-points, spin-polarised, cell with vacuum): 13 min on 32 vCPUs (Intel Xeon).", "r²SCAN single point, 8 runs (spin-polarised): from 3.9 min (60 atoms, 300 k-points) to 25 min (120 atoms, 30 k-points, cell with vacuum) on 16 vCPUs, summing to 87 min.", "Together these used 75 vCPU-hours.", "These runs were for 5 cuts of its faces together."]}}